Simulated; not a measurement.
{"formula": "Tl3VF6", "space_group": "R-3m", "property": "effective masses", "method": {"name": "r²SCAN+U without spin–orbit coupling or phonons, as the bare bands' conductivity masses, averaged over each edge's carriers at 300 K", "program": "The DFT code and BoltzTraP2 26.3.1"}, "notes": ["A carrier's mass is the harmonic mean over directions.", "The distance to the next band is the least at one k-point, among the states within 0.1 eV of the edge.", "A density-of-states mass is that of one band with both spins which would hold as many carriers.", "Spin–orbit coupling on its heavy atoms can change the masses markedly.", "The moments are held in their order, which a real crystal may have lost at 300 K. Another order, even of nearly the same energy, can halve or double a heavy mass.", "Values are capped at 50 mₑ. A heavier mass is only rough, and the interpolation's noise can make it far too light.", "These masses can depend strongly on the U, and with the same U two codes differed by a quarter in one of our tests. Real carriers in such a crystal may hop as small polarons, which are left out.", "Coordinates of k are in the reciprocal axes of the conventional cell.", "The remaining notes are on the crystal's structure and ground state.", "In our tests on five chlorides and bromides, the gap in r²SCAN with a U was up to 1.5 eV too narrow. We have tested no fluoride, whose gap may be several eV too narrow.", "r²SCAN+U can choose the wrong magnetic order, or give one to a crystal that really has none.", "With a U, an order of the d orbitals can distort a crystal far more than it really does."], "caution": "Some of these results are doubtful; see the notes after them.", "structure": {"cell": {"a": 6.021, "c": 18.476}, "sites": [["Tl", "3a", 0, 0, 0], ["Tl", "6c", 0, 0, 0.2198], ["V", "3b", 0, 0, 0.5], ["F", "18h", 0.1562, 0.8438, 0.5578]], "relaxed_in": "r²SCAN+U (U = 1 eV on V)", "starting_structure": "a calculated one from the Materials Cloud three-dimensional crystals database, as copied in the data set Massive Atomic Diversity"}, "values": {"electron_mass_mₑ": 20, "electron_masses_by_direction_mₑ": {"in the ab plane": 22, "along c": 18}, "electron_density_of_states_mass_mₑ": 15, "effective_density_of_conduction_states_at_300_K_per_cm3": 1.5e+21, "conduction_bottom_at": "near k = (0.06, 0.21, 0.01)", "distance_to_the_next_conduction_band_of_its_spin_eV": 0.63, "distance_to_the_conduction_bottom_of_the_other_spin_eV": 0.77, "hole_mass_mₑ": 18, "hole_masses_by_direction_mₑ": {"in the ab plane": 12, "along c": "over 50"}, "hole_density_of_states_mass_mₑ": 24, "effective_density_of_valence_states_at_300_K_per_cm3": 2.9e+21, "valence_top_at": "near k = (0.32, 0.35, 0.5)", "distance_to_the_next_valence_band_of_its_spin_eV": 0.0, "distance_to_the_valence_top_of_the_other_spin_eV": 2.02}, "ground_state": {"method": "r²SCAN+U", "program": "dft", "energy_above_hull_meV_per_atom": 3, "magnetic_order": "ferromagnetic", "kind_of_order_is_decided_in_this_method": false}, "notes_on_the_results": {"notes": ["The valence band comes within 0.02 eV of its top at a point near k = (0.33, 0.33, 0) too.", "Holes, whose edge lies at a point near k = (0.32, 0.35, 0.5): 12.4 mₑ in the ab plane and 410 along c, with a harmonic mean of 18.3. Their band comes within 0.02 eV of that edge at a point near k = (0.33, 0.33, 0). Their density-of-states mass, that of one band with both spins which would hold as many carriers as all their valleys do, is 23.8 mₑ. Two bands of one spin meet at the edge. The other spin's edge lies about 2.02 eV lower.", "HSE06 puts the valence top at zone-boundary point k = (0, 0.5, 1), so the holes' masses may differ from these.", "The gap of these bands, 1.86 eV, is well under HSE06's, 3.58, but HSE06 can overstate the gaps of such compounds, so either may be the nearer.", "The remaining notes are on the crystal's structure and ground state.", "The crystal's relaxation moved far from the starting structure.", "The crystal's relaxation began in space group Fm-3m with 10 atoms in the primitive cell, and didn't keep that symmetry.", "The magnetic order is undecided, since the lowest states are too close to rank with confidence."], "on_the_method": {"known_error": "We have no test on magnets or on bands as narrow as its electrons' and holes', whose masses depend strongly on the functional and the U, and whose real carriers often hop as small polarons."}}, "run_times": {"this_property": ["r²SCAN+U single point with band energies, 4 runs (10 atoms, 200 k-points, spin-polarised): from 9 s (bands at 40 k-points) to 24 s (bands at 320 k-points) on 16 vCPUs (AMD EPYC), summing to 69 s.", "r²SCAN+U single point with band energies (10 atoms, 200 k-points, bands at 2 k-points, spin-polarised): 10 s on 4 vCPUs (AMD EPYC).", "BoltzTraP2, band interpolation and Boltzmann transport (10 atoms, 3 bands, 119 irreducible k-points): 4 s on 4 vCPUs (Intel Xeon).", "Together these used 19 vCPU-minutes."]}}